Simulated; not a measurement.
{"material": "amorphous HfO₂", "defect": "Ga in place of Hf", "method": "These results are calculated by density functional theory, in the hybrid HSE06 unless a key names another functional. The film is modelled by 6 periodic cells, with no surface, which were chosen from 12 for a low energy and a wide gap. First the learned potential PET-MAD-S 1.6 quenched them from the melt at about 70 K/ps, with springs to keep hot anions from pairing. r²SCAN then aged each by keeping whichever of over 100 local disturbances lowered it, and r²SCAN+rVV10 relaxed it to zero stress. Plain r²SCAN then relaxed its atoms once more. Each site is a random Hf atom of a cell. The film only relaxes about the defect, and isn't melted or annealed with it, so an impurity that was there during growth may be bonded otherwise. Our plane-wave PAW DFT code relaxed each charge at fixed volume and spin, first in r²SCAN (500 eV) from distorted starts and from the neighbouring charges' structures, and then in HSE06 (450 eV) from the best of those, at Γ. Spin–orbit coupling and zero-point motion are left out. Charged cells have Kumagai and Oba's correction, and vertical levels that of Gake et al., both in our own code, with the film's dielectric constants from perturbation theory in r²SCAN, at Γ in one to three of its cells.", "known_error": "In our tests, mostly on vacancies, H and main-group guests in oxides and nitrides, a site's thermodynamic level in HSE06 moved by 0.05 eV in VASP at the same structures (root mean square), by 0.2 in a cell four times as large, and by 0.2 with 60% more starts, which moved a mean of six sites by 0.1. Most hardly moved, and a few by 1 eV or more. Those starts moved HSE06's vertical levels by 0.4 eV, and formation energies in both HSE06 and r²SCAN by 0.2, apart from two sites in Si₃N₄. Where we compared them, HSE06's gaps of such cells lay from about 1.5 eV under measured ones (SiO₂ and AlN) to about 1 over (Nb₂O₅), so whether a level near an edge is in a real film's gap isn't settled.", "check_against_measurements": "In HSE06, eleven vertical levels in amorphous oxides were 0.9 eV from measured absorption, photoemission and detrapping energies (root mean square), which misses our bar of 0.6, though an absorption also has the attraction that these leave out. The error in a change was 1.2 eV, against 2.1 for predicting none. HSE06's thermodynamic levels in two silicate glasses failed against redox potentials in melts: under 80% of pairs were in order, and changes were worse than predicting none. A melt compensates each charge and these cells don't, and the errors follow the defect's charge, by about 1 eV for each unit.", "definitions": "A level is the Fermi level at which two relaxed charges are equal in energy, whatever barrier lies between them. A vertical level keeps the atoms of its first charge, and has no attraction between electron and hole. Each method's edges are its own highest filled and lowest empty levels of the same cell with nothing added. They can be tail states, and they and the film's own traps can lie on the miscoordinated atoms that a fast quench leaves. U is the level at which a charge gains an electron less that at which it loses one. It is given only at sites where every carrier is on or beside the defect, and the spin on the Ga changes in both steps with no bond between anions made or broken, so its mean needn't be the difference of the mean levels. A carrier counts as spread if under about half of it lies in a sphere of 15 atoms' volume. So small a cell can't hold a shallow, hydrogen-like state. A state with no unpaired electron is spin-restricted. Each method has its own state of each charge, which is the lowest that it found, except that one with a spread carrier has to be 0.7 eV lower to count, and one with a carrier trapped elsewhere 0.5 eV. Charges that weren't tried can be lower, as the film itself can trap further carriers. A bond is any contact within 0.45 Å of the covalent radii's sum that no third atom bridges at over 80°. Formation energies have the Fermi level at the method's own valence edge, and exchange atoms with α-Ga and hcp Hf. They leave out what the glass itself gained, where undoing the defect shows a gain. If the Ga held all the change, its formal valence would be the charge plus 4. An atom's spin or share is that in its Voronoi cell.", "charges_tried": ["0", "−1", "−2", "−3"], "site": "3 of 6", "place_angstrom": [10.53, 9.28, 6.73], "bonds_of_the_Hf_that_was_there_in_r2scan": "O at 2.04, O at 2.06, O at 2.06, O at 2.06, O at 2.08, O at 2.40 Å", "the_host_cells_atoms_by_number_of_bonds_in_r2scan": {"Hf": {"5": 1, "6": 13, "7": 21, "8": 1}, "O": {"2": 1, "3": 49, "4": 21, "5": 1}}, "structure_before_relaxing_made_from_the_r2scan_host": {"lattice_angstrom": [[10.938, -0.028, -0.03], [-0.025, 11.198, -0.152], [-0.032, -0.155, 10.97]], "positions_angstrom": {"Hf1": [6.68, 6.66, 3.52], "Hf2": [5.98, 1.16, 1.39], "Hf3": [8.79, 0.35, 9.76], "Hf4": [5.12, 8.15, 1.07], "Hf5": [5.06, 5.29, 9.14], "Hf6": [2.03, 9.23, 1.51], "Hf7": [10.78, 1.2, 7.3], "Hf8": [0.88, 11.02, 4.26], "Hf9": [2.1, 4.07, 8.31], "Hf10": [7.64, 8.37, 9.2], "Hf11": [6.44, 10.15, 6.79], "Hf12": [2.28, 2.23, 1.56], "Hf13": [10.41, 8.07, 0.11], "Hf14": [1.04, 5.84, 5.53], "Hf15": [5.57, 2.1, 8.78], "Hf16": [10.15, 6.3, 8.27], "Hf17": [4.31, 5.18, 5.21], "Hf18": [4.87, 4.41, 1.29], "Hf19": [6.79, 6.37, 6.71], "Hf20": [10.22, 4.42, 2.96], "Hf21": [9.7, 7.99, 3.35], "Hf22": [2.2, 5.89, 10.92], "Hf23": [1.15, -0.02, 10.28], "Hf24": [4.48, 10.11, 9.85], "Hf25": [7.17, 3.62, 3.73], "Hf26": [3.73, 8.35, 4.34], "Hf27": [1.99, 2.65, 5.27], "Hf28": [8.8, 1.16, 4.87], "Hf29": [8.14, 5.59, 0.51], "Hf30": [3.17, 10.43, 6.83], "Hf31": [6.45, 10.24, 3.34], "Hf32": [9.12, 10.87, 1.59], "Hf33": [5.0, 1.33, 5.14], "Hf34": [8.44, 3.49, 8.12], "Hf35": [10.64, 3.07, 10.77], "O36": [4.13, 3.11, 4.81], "O37": [10.12, 0.3, 3.44], "O38": [2.72, 10.81, 8.86], "O39": [5.93, 8.7, 10.24], "O40": [3.45, 8.84, 10.97], "O41": [2.77, 8.72, 6.07], "O42": [6.44, 3.84, 8.11], "O43": [6.55, 6.6, 8.76], "O44": [6.88, 2.2, 5.1], "O45": [9.47, 10.98, 6.2], "O46": [2.85, 4.48, 1.15], "O47": [9.28, 4.02, 1.08], "O48": [10.67, 6.25, 3.95], "O49": [9.57, 6.83, 1.56], "O50": [7.49, 10.39, 8.51], "O51": [5.23, 0.78, 10.31], "O52": [7.72, 0.53, 11.42], "O53": [2.3, 9.81, 3.5], "O54": [0.19, 7.32, 6.65], "O55": [2.79, 6.46, 4.64], "O56": [10.61, 10.83, 8.56], "O57": [3.47, 7.97, 2.3], "O58": [5.57, 10.28, 1.34], "O59": [8.95, 9.64, -0.3], "O60": [5.37, 0.91, 7.2], "O61": [8.14, 7.46, 4.57], "O62": [7.1, 8.33, 7.02], "O63": [10.7, 9.17, 4.68], "O64": [1.09, 4.36, 10.06], "O65": [9.1, 3.02, 3.86], "O66": [0.47, 6.8, 9.77], "O67": [8.19, 9.33, 2.62], "O68": [4.89, 10.07, 5.2], "O69": [5.29, 7.09, 5.11], "O70": [1.27, 7.32, 1.15], "O71": [0.41, 4.92, 7.39], "O72": [1.51, 1.97, 10.61], "O73": [8.54, 5.43, 7.22], "O74": [4.37, 6.29, 0.14], "O75": [7.69, 0.67, 2.88], "O76": [10.01, 2.09, 9.04], "O77": [4.01, 3.38, 8.98], "O78": [9.32, 4.5, 9.63], "O79": [0.77, 4.07, 4.46], "O80": [5.13, 5.16, 3.13], "O81": [9.46, 8.28, 8.15], "O82": [4.26, 2.41, 1.27], "O83": [7.54, 1.86, 9.11], "O84": [6.68, 6.8, 1.4], "O85": [0.9, 9.48, -0.3], "O86": [7.26, 10.9, 5.1], "O87": [6.61, 5.03, 5.09], "O88": [9.15, 2.34, 6.62], "O89": [2.61, 4.49, 6.27], "O90": [5.66, 8.41, 3.12], "O91": [1.95, 1.58, 3.46], "O92": [3.05, 0.81, 5.67], "O93": [2.23, 11.33, 0.97], "O94": [5.2, 0.71, 3.31], "O95": [0.23, 1.56, 5.35], "O96": [3.02, 5.78, 8.99], "O97": [1.09, 10.68, 6.47], "O98": [4.92, 5.58, 7.08], "O99": [10.31, 0.84, 0.31], "O100": [0.56, 3.38, 1.78], "O101": [10.72, 9.29, 1.93], "O102": [6.3, 4.62, -0.23], "O103": [8.11, 5.24, 2.87], "O104": [4.79, 9.66, 7.92], "O105": [6.48, 3.09, 1.97], "O106": [8.74, 6.89, 10.13], "O107": [1.59, 2.31, 7.4], "Ga108": [10.53, 9.28, 6.73]}}, "gap_in_hse06_ev": 5.76, "gap_in_r2scan_ev": 4.62, "levels": [{"charges": "0/−1", "above_valence_edge_in_hse06_ev": 0.97, "below_conduction_edge_in_hse06_ev": 4.79, "above_valence_edge_in_r2scan_ev": 0.3, "notes_on_hse06": ["Here the spin changes on the atoms beside the Ga, and hardly on the Ga itself."]}, {"charges": "−1/−2", "above_valence_edge_in_hse06_ev": 5.63, "below_conduction_edge_in_hse06_ev": 0.13, "above_valence_edge_in_r2scan_ev": 4.75}, {"charges": "−2/−3", "above_valence_edge_in_hse06_ev": 4.2, "below_conduction_edge_in_hse06_ev": 1.56, "above_valence_edge_in_r2scan_ev": 3.4}, {"charges": "−1/−3", "above_valence_edge_in_hse06_ev": 4.91, "below_conduction_edge_in_hse06_ev": 0.84, "above_valence_edge_in_r2scan_ev": 4.07}], "vertical_levels": [{"from_charge": "0", "to_charge": "−1", "above_valence_edge_in_hse06_ev": 2.48, "below_conduction_edge_in_hse06_ev": 3.28}, {"from_charge": "−2", "to_charge": "−1", "above_valence_edge_in_hse06_ev": 3.72, "below_conduction_edge_in_hse06_ev": 2.04}, {"from_charge": "−2", "to_charge": "−3", "above_valence_edge_in_hse06_ev": 6.12, "below_conduction_edge_in_hse06_ev": -0.36, "notes_on_hse06": ["Here it lies within the conduction band."]}, {"from_charge": "−3", "to_charge": "−2", "above_valence_edge_in_hse06_ev": 2.0, "below_conduction_edge_in_hse06_ev": 3.76}], "u_by_charge_in_hse06_ev": {"−2": -1.43}, "states_in_hse06": [{"charge": "0", "unpaired_electrons": 1, "carriers": "on or beside the defect", "lowest_of_the_charges_tried_at_fermi_levels": "below 0.97 eV", "formation_energy_in_r2scan_ev": 7.15, "bonds_of_the_added_Ga": "O at 1.89, O at 1.90, O at 1.91, O at 1.98, O at 2.08 Å", "atoms_with_most_spin": [{"atom": "O45", "spin": 0.74, "from_the_added_atom_angstrom": 2.1, "bonds": "Ga at 2.08, Hf at 2.22, Hf at 2.27 Å"}, {"atom": "O86", "spin": 0.12, "from_the_added_atom_angstrom": 3.8, "bonds": "Hf at 2.03, Hf at 2.12, Hf at 2.12 Å"}, {"atom": "O97", "spin": 0.1, "from_the_added_atom_angstrom": 2.0, "bonds": "Ga at 1.98, Hf at 2.13, Hf at 2.25, Hf at 2.30 Å"}], "other_minima": [{"uncorrected_energy_over_this_in_hse06_ev": 0.26, "unpaired_electrons": 1}, {"uncorrected_energy_over_this_in_hse06_ev": 0.41, "unpaired_electrons": 1}], "unpaired_electrons_tried_in_either_method": [1], "starts": {"HSE06": 4, "r²SCAN": 9}, "largest_force_ev_per_angstrom": 0.013, "relaxed_positions_of_atoms_that_moved_over_0.15_angstrom": {"Hf30": [2.98, 10.41, 6.92], "O45": [9.55, 10.83, 6.14], "O56": [10.57, 11.0, 8.71], "O68": [5.04, 10.11, 5.09], "O81": [9.47, 8.32, 7.95], "O86": [7.48, 10.8, 5.18], "O88": [9.07, 2.19, 6.67], "O97": [0.89, 10.53, 6.51], "Ga108": [10.51, 9.02, 6.53]}}, {"charge": "−1", "unpaired_electrons": 0, "lowest_of_the_charges_tried_at_fermi_levels": "above 0.97 eV and below 4.91 eV", "formation_energy_in_r2scan_ev": 7.44, "correction_included_in_hse06_ev": 0.3, "bonds_of_the_added_Ga": "O at 1.91, O at 1.92, O at 1.99, O at 1.99, O at 2.02 Å", "other_minima": [{"uncorrected_energy_over_this_in_hse06_ev": 0.34, "unpaired_electrons": 0}], "unpaired_electrons_tried_in_either_method": [0], "starts": {"HSE06": 3, "r²SCAN": 11}, "largest_force_ev_per_angstrom": 0.021, "relaxed_positions_of_atoms_that_moved_over_0.15_angstrom": {"Hf16": [10.2, 6.43, 8.18], "O56": [10.61, 10.98, 8.72], "O81": [9.48, 8.39, 7.99], "O97": [0.99, 10.52, 6.51], "Ga108": [10.43, 9.19, 6.54]}}, {"charge": "−2", "unpaired_electrons": 1, "carriers": "on or beside the defect", "formation_energy_in_r2scan_ev": 12.19, "correction_included_in_hse06_ev": 0.81, "bonds_of_the_added_Ga": "O at 1.91, O at 1.98, O at 2.03 Å", "atoms_with_most_spin": [{"atom": "Ga108", "spin": 0.52}], "other_minima": [{"uncorrected_energy_over_this_in_hse06_ev": 0.09, "unpaired_electrons": 1}], "unpaired_electrons_tried_in_either_method": [1], "starts": {"HSE06": 2, "r²SCAN": 18}, "largest_force_ev_per_angstrom": 0.051, "relaxed_positions_of_atoms_that_moved_over_0.15_angstrom": {"Hf8": [0.54, 10.69, 4.5], "Hf16": [10.17, 6.14, 8.33], "Hf21": [9.61, 7.88, 3.41], "O36": [4.32, 3.16, 4.91], "O45": [9.67, 11.04, 5.91], "O49": [9.65, 6.71, 1.61], "O53": [2.13, 9.84, 3.59], "O54": [0.32, 7.1, 6.81], "O56": [10.6, 10.97, 8.67], "O61": [8.05, 7.36, 4.65], "O62": [6.91, 8.32, 7.04], "O63": [10.61, 8.88, 4.8], "O71": [0.38, 4.73, 7.41], "O81": [9.26, 7.94, 7.98], "O82": [4.33, 2.45, 1.11], "O91": [2.37, 1.99, 3.38], "O92": [3.2, 0.88, 5.76], "O95": [0.41, 1.5, 5.25], "Ga108": [10.58, 8.85, 6.83]}}, {"charge": "−3", "unpaired_electrons": 0, "carriers": "on or beside the defect", "lowest_of_the_charges_tried_at_fermi_levels": "above 4.91 eV", "formation_energy_in_r2scan_ev": 15.59, "correction_included_in_hse06_ev": 1.22, "bonds_of_the_added_Ga": "O at 1.92, O at 1.93, Hf at 2.86 Å", "other_minima": [{"uncorrected_energy_over_this_in_hse06_ev": 0.11, "unpaired_electrons": 0}, {"uncorrected_energy_over_this_in_hse06_ev": 0.18, "unpaired_electrons": 0}, {"uncorrected_energy_over_this_in_hse06_ev": 1.08, "unpaired_electrons": 2, "carriers": "some trapped elsewhere in the film"}], "unpaired_electrons_tried_in_either_method": [0, 2], "starts": {"HSE06": 4, "r²SCAN": 33}, "largest_force_ev_per_angstrom": 0.036, "relaxed_positions_of_atoms_that_moved_over_0.15_angstrom": {"Hf7": [10.67, 1.05, 7.39], "Hf8": [0.77, 10.21, 4.83], "Hf9": [2.19, 4.13, 8.12], "Hf11": [6.72, 10.36, 6.81], "Hf14": [0.76, 6.17, 5.21], "Hf20": [10.07, 4.2, 2.92], "Hf21": [9.68, 7.97, 3.21], "Hf24": [4.71, 10.07, 9.83], "Hf25": [7.01, 3.49, 3.91], "Hf27": [1.65, 2.58, 5.28], "Hf28": [8.84, 0.97, 4.95], "Hf30": [3.25, 10.63, 6.95], "O36": [4.95, 3.28, 4.62], "O37": [10.06, -0.43, 3.79], "O38": [2.9, 10.89, 8.97], "O39": [5.91, 8.48, 10.29], "O40": [3.49, 9.0, 11.04], "O41": [2.67, 9.06, 5.91], "O44": [6.97, 1.86, 5.19], "O45": [8.67, 11.4, 6.91], "O47": [9.32, 4.09, 0.93], "O48": [10.41, 6.05, 3.63], "O49": [9.46, 6.94, 1.47], "O50": [7.21, 10.34, 8.84], "O53": [2.28, 9.99, 3.52], "O54": [-0.54, 7.1, 6.4], "O55": [2.77, 6.52, 4.78], "O56": [10.6, 10.9, 8.78], "O62": [7.31, 8.43, 7.07], "O63": [11.4, 8.2, 4.3], "O64": [1.2, 4.31, 9.93], "O65": [8.99, 2.83, 3.85], "O67": [8.1, 9.23, 2.43], "O68": [5.05, 10.25, 5.17], "O71": [0.79, 5.29, 7.21], "O75": [7.82, 0.61, 2.96], "O78": [9.58, 4.45, 9.35], "O79": [0.58, 4.14, 4.57], "O80": [4.96, 5.37, 3.1], "O81": [9.59, 8.2, 8.43], "O86": [7.62, 10.41, 4.99], "O88": [9.32, 2.54, 6.55], "O89": [2.88, 4.05, 6.12], "O91": [2.45, 2.17, 3.54], "O92": [3.13, 1.12, 5.92], "O93": [2.11, 11.4, 1.09], "O95": [0.1, 1.18, 5.32], "O97": [1.21, 10.87, 6.75], "O101": [10.71, 9.25, 1.79], "O103": [7.99, 5.09, 2.82], "O106": [8.66, 6.76, 10.14], "O107": [1.23, 2.46, 7.47], "Ga108": [9.96, 8.92, 6.68]}}]}